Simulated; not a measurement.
{"material": "ScRh on AlGaN₂(0001)", "family": "contacts to nitride semiconductors", "design": {"semiconductor": "AlGaN2", "face": "(0001)", "contact": "ScRh"}, "name": "ScRh on AlGaN₂(0001)", "semiconductor": "AlGaN2", "semiconductor_face": "(0001)", "contact": "ScRh", "contact_structure": "relaxed from COD 2310892", "contact_space_group": "Pm-3m", "spin": "none, so any magnetic order is left out", "terminating_element": null, "segregated_element": null, "method": "Periodic cells of alternating semiconductor and contact, each with two interfaces and its own orientation of the contact, which takes the strain. The learned potential PET-MAD chose each cell's endings and arrangement. Our DFT code then relaxed all but the semiconductor's middle in r²SCAN (PAW, 480 eV). A barrier joins r²SCAN's Fermi level to the bulk's HSE06 band edges through the electrostatic potential in that middle, with spin–orbit coupling in the valence edge. It is the named face's, and the interface energy is the mean of that face's and the opposite one's. The interface energy is against the bulk semiconductor and the strained contact, whose strain energy is the learned potential's, at the chemical potentials given, which are in the middle of any range that is left free, and against the pure element for any added atoms. That with no reservoir has each cell at the potentials that favour it least, of those that the two crystals allow with the difference between the two mixed elements held as given. A relaxation has settled once its forces are under 0.12 eV/Å and the next step promises under 0.03 eV, or once they are under 0.35 eV/Å and two steps have gained under 0.03 eV.", "check_against_measurements": {"summary": "This method failed its comparison with measurements on such contacts. Against published electron barriers of 13 contacts on GaN and AlN, it was 1.16 eV off (root mean square), though studies of n-type and p-type layers differ by more than that among themselves. Within one study, the difference between two contacts was 1.00 eV off, which is worse than the 0.42 eV of predicting none. AlGaN₂, BN, most compounds and interface energies are unchecked. That comparison came before the search was made to favour stoichiometric faces, and a rerun of most of its cases was still worse than predicting none. The calculated gaps of GaN and AlN are 3.15 and 5.61 eV, against a measured 3.43 (Liu et al., MRS Proceedings) and 6.02 (Physical Review B 82, 075208, 2010). So these values are this method's, and aren't known to be a real contact's.", "properties": {}}, "notes": ["across this face the ordered alloy is a stack of pure planes, and each face is tried with only three of its four endings, so which parent compound's layer the contact meets, and a surplus of up to a plane, needn't be a preference", "on this polar face the barrier is rough, as the potential's slope in the semiconductor's middle is followed in a straight line to the face", "every interface is clean and at 0 K; the search lets the outer 3 to 4 Å of each crystal mix, which for a reactive metal can take up most or all of the contact, as that may be only 11 Å thick", "the search is short and can miss the lowest arrangement, and the barriers have no image lowering or band bending", "the k-mesh is shifted to leave out the zone's centre, so states at a band's very edge aren't sampled; a negative barrier means that the Fermi level lies in the band, and its size is rough", "VASP supplied the band edges' small steps from the k-mesh to the true extrema, and the spin–orbit shift", "the two mixed elements' chemical potentials differ as the energies of formation of AlN and GaN do, or as nearly as the contact allows", "in choosing the cells, any more or less N than a stoichiometric face has was priced at whichever end of the semiconductor's range of chemical potentials favours it least", "AlGaN₂ is an ordered crystal, which stands for the alloy with equal parts", "the search could add or remove outer atoms, so the element that meets the contact needn't be the one that usually ends this face"], "caution": "Some of these results are doubtful; see the notes after them.", "electron_barrier_eV": 1.32, "hole_barrier_eV": 2.86, "hse06_band_gap_eV": 4.18, "interface_energy_J_per_m2": 1.05, "interface_energy_with_no_reservoir_J_per_m2": 1.72, "values_are": "means over the cells", "cells_without_a_result": 0, "barrier_standard_error_eV": 0.22, "barrier_standard_error_is": "from these cells' scatter", "chemical_potentials_against_the_elements_eV": {"Al": -2.6, "Ga": -0.65, "N": -0.65, "Sc": -1.09, "Rh": -1.09}, "cells": [{"contact_face": "(111)", "contact_strains_percent": [5.8, 5.8], "area_angstrom2": 60.0, "formula": "Al28Ga33N62Rh21Sc25", "electron_barrier_eV": 1.11, "hole_barrier_eV": 3.08, "interface_energy_J_per_m2": 1.04, "rough_electron_barrier_at_the_opposite_face_eV": 2.03, "k_mesh": [4, 4, 1], "largest_force_eV_per_angstrom": 0.047, "relaxation_settled": true, "thickest_mixed_layer_angstrom": 2.1, "contact_atoms": 46, "contact_atoms_over_3.6_angstrom_from_the_semiconductors": 29, "structure_from_the_learned_potential": {"lattice_angstrom": [[-1.573, 8.172, 0.0], [-6.291, -5.448, 0.0], [-0.563, -1.237, 36.729]], "species": ["Rh", "Rh", "Rh", "Sc", "Sc", "Sc", "Rh", "Rh", "Rh", "Sc", "Sc", "Sc", "N", "N", "N", "N", "N", "N", "N", "Sc", "Ga", "Ga", "Ga", "Ga", "Ga", "Ga", "N", "N", "N", "N", "N", "N", "N", "Al", "Al", "Al", "Al", "Al", "Al", "Al", "N", "N", "N", "N", "N", "N", "N", "Ga", "Ga", "Ga", "Ga", "Ga", "Ga", "Ga", "N", "N", "N", "N", "N", "N", "N", "Al", "Al", "Al", "Al", "Al", "Al", "Al", "N", "N", "N", "N", "N", "N", "N", "Ga", "Ga", "Ga", "Ga", "Ga", "Ga", "Ga", "N", "N", "N", "N", "N", "N", "N", "Al", "Al", "Al", "Al", "Al", "Al", "Al", "N", "N", "N", "N", "N", "N", "N", "Ga", "Ga", "Ga", "Ga", "Ga", "Ga", "Ga", "Al", "Al", "N", "N", "N", "N", "N", "N", "N", "Al", "Al", "Al", "Al", "Al", "Ga", "N", "N", "N", "N", "Ga", "N", "Sc", "N", "Ga", "Ga", "Sc", "Ga", "Sc", "Ga", "Rh", "Rh", "Rh", "Sc", "Sc", "Sc", "Rh", "Rh", "Rh", "Sc", "Sc", "Sc", "Rh", "Rh", "Rh", "Sc", "Sc", "Sc", "Rh", "Rh", "Rh", "Sc", "Sc", "Sc", "Rh", "Rh", "Rh", "Sc", "Sc", "Sc"], "cartesian_positions_angstrom": [[-6.186, -0.126, -14.987], [-1.456, 0.787, -14.813], [-4.594, 4.449, -14.782], [-4.054, 1.806, -14.054], [-5.65, -2.871, -14.024], [-2.464, 6.193, -13.946], [-6.646, 2.436, -13.262], [-3.527, -1.014, -13.304], [-1.554, 3.532, -13.079], [-5.954, -0.11, -12.435], [-4.727, 4.575, -12.01], [-1.519, 0.744, -11.992], [-1.569, 2.533, -10.851], [-3.09, 0.018, -10.662], [-0.056, -0.024, -10.639], [-3.339, 5.42, -10.6], [-4.734, 2.866, -10.56], [-4.629, -2.775, -10.539], [-6.18, 0.036, -10.437], [-1.619, 4.465, -10.048], [-3.227, 1.835, -9.952], [-6.286, 1.882, -9.946], [-6.226, -3.631, -9.929], [-4.614, -0.944, -9.894], [-1.592, -0.996, -9.856], [-4.744, 4.542, -9.541], [-3.152, 1.818, -7.963], [-6.296, -3.619, -7.951], [-6.292, 1.841, -7.946], [-4.691, -0.915, -7.923], [-1.567, -0.924, -7.91], [-1.591, 4.525, -7.901], [-4.72, 4.541, -7.701], [-6.298, 0.002, -7.384], [-6.285, -5.44, -7.346], [-3.137, 0.002, -7.335], [-1.584, 2.725, -7.333], [-4.724, 2.683, -7.28], [-4.753, -2.699, -7.27], [-3.104, 5.45, -7.251], [-4.737, -2.716, -5.403], [-6.288, 0.003, -5.468], [-3.142, 0.004, -5.446], [-4.718, 2.708, -5.409], [0.0, 0.005, -5.452], [-1.577, 2.715, -5.442], [-3.137, 5.456, -5.387], [-6.301, -3.636, -4.751], [-1.557, 4.536, -4.764], [-4.722, -0.892, -4.76], [-6.3, 1.807, -4.761], [-1.57, -0.897, -4.752], [-3.142, 1.812, -4.75], [-4.722, 4.539, -4.755], [-6.291, -3.632, -2.798], [-1.573, 4.54, -2.798], [-4.718, -0.908, -2.798], [-6.291, 1.816, -2.798], [-1.573, -0.908, -2.798], [-3.145, 1.816, -2.798], [-4.718, 4.54, -2.798], [-4.718, -2.724, -2.226], [-6.291, 0.0, -2.226], [-3.145, 0.0, -2.226], [-4.718, 2.724, -2.226], [0.0, 0.0, -2.226], [-1.573, 2.724, -2.226], [-3.145, 5.448, -2.226], [-4.718, -2.724, -0.334], [-6.291, 0.0, -0.334], [-3.145, 0.0, -0.334], [-4.718, 2.724, -0.334], [0.0, 0.0, -0.334], [-1.573, 2.724, -0.334], [-3.145, 5.448, -0.334], [-6.291, -3.632, 0.334], [-1.573, 4.54, 0.334], [-4.718, -0.908, 0.334], [-6.291, 1.816, 0.334], [-1.573, -0.908, 0.334], [-3.145, 1.816, 0.334], [-4.718, 4.54, 0.334], [-6.291, -3.632, 2.3], [-1.573, 4.54, 2.3], [-4.718, -0.908, 2.3], [-6.291, 1.816, 2.3], [-1.573, -0.908, 2.3], [-3.145, 1.816, 2.3], [-4.718, 4.54, 2.3], [-4.718, -2.724, 2.872], [-6.291, 0.0, 2.872], [-3.145, 0.0, 2.872], [-4.718, 2.724, 2.872], [0.0, 0.0, 2.872], [-1.573, 2.724, 2.872], [-3.145, 5.448, 2.872], [-4.712, -2.718, 4.785], [-6.283, 0.005, 4.774], [-3.146, 0.001, 4.769], [-4.726, 2.717, 4.767], [-0.002, -0.012, 4.783], [-1.584, 2.729, 4.805], [-3.151, 5.454, 4.774], [-6.282, -3.64, 5.368], [-1.57, 4.574, 5.399], [-4.712, -0.894, 5.438], [-6.284, 1.813, 5.442], [-1.588, -0.904, 5.435], [-3.175, 1.801, 5.418], [-4.709, 4.523, 5.42], [-1.618, 2.754, 7.722], [-7.853, 2.663, 7.933], [-3.174, 1.806, 7.415], [-4.692, -0.889, 7.412], [-4.704, 4.503, 7.383], [-6.274, 1.801, 7.416], [-6.284, -3.644, 7.393], [-1.586, -0.908, 7.41], [-1.571, 4.58, 7.401], [-4.658, -2.708, 7.89], [-3.177, 5.454, 7.963], [-3.129, 0.011, 8.064], [-4.728, 2.71, 8.05], [-6.26, 0.003, 8.021], [-6.6, -3.446, 9.69], [-4.788, -2.771, 9.758], [-3.068, 0.023, 9.991], [-6.291, -0.0, 9.909], [-3.251, 5.434, 9.838], [-1.48, -0.946, 10.629], [-4.725, 2.69, 9.973], [-1.632, 4.407, 10.547], [-6.304, -5.359, 9.842], [-4.853, 4.527, 10.613], [-6.356, 1.797, 10.723], [-4.688, -1.012, 10.813], [-3.221, 1.752, 10.875], [-6.207, -4.132, 12.299], [-3.256, 5.159, 12.694], [-2.348, 2.617, 12.979], [-4.144, -2.48, 13.069], [-7.612, 1.406, 12.938], [-5.08, 3.024, 13.727], [-6.705, -1.216, 13.853], [-2.211, -0.337, 13.818], [-4.698, 0.46, 14.725], [-6.274, -4.033, 14.78], [-3.02, 5.005, 15.023], [-4.114, -2.298, 15.663], [-2.561, 2.31, 15.686], [-7.3, 1.434, 15.642], [-2.053, -0.423, 16.509], [-6.75, -1.34, 16.519], [-5.183, 3.181, 16.478], [-6.232, -4.072, 17.422], [-4.662, 0.467, 17.376], [-3.081, 5.024, 17.523], [-4.135, -2.255, 18.295], [-2.579, 2.265, 18.33], [-7.269, 1.402, 18.296], [-2.038, -0.411, 19.224], [-6.741, -1.351, 19.166], [-5.183, 3.175, 19.217], [-6.228, -4.073, 20.064], [-4.656, 0.486, 20.082], [-3.086, 4.986, 20.133], [-4.108, -2.236, 20.953], [-2.531, 2.286, 21.014], [-7.292, 1.362, 20.974]]}, "structure_relaxed_in_r2scan": {"lattice_angstrom": [[-1.573, 8.172, 0.0], [-6.291, -5.448, 0.0], [-0.525, -1.267, 36.813]], "species": ["Rh", "Rh", "Rh", "Sc", "Sc", "Sc", "Rh", "Rh", "Rh", "Sc", "Sc", "Sc", "N", "N", "N", "N", "N", "N", "N", "Sc", "Ga", "Ga", "Ga", "Ga", "Ga", "Ga", "N", "N", "N", "N", "N", "N", "N", "Al", "Al", "Al", "Al", "Al", "Al", "Al", "N", "N", "N", "N", "N", "N", "N", "Ga", "Ga", "Ga", "Ga", "Ga", "Ga", "Ga", "N", "N", "N", "N", "N", "N", "N", "Al", "Al", "Al", "Al", "Al", "Al", "Al", "N", "N", "N", "N", "N", "N", "N", "Ga", "Ga", "Ga", "Ga", "Ga", "Ga", "Ga", "N", "N", "N", "N", "N", "N", "N", "Al", "Al", "Al", "Al", "Al", "Al", "Al", "N", "N", "N", "N", "N", "N", "N", "Ga", "Ga", "Ga", "Ga", "Ga", "Ga", "Ga", "Al", "Al", "N", "N", "N", "N", "N", "N", "N", "Al", "Al", "Al", "Al", "Al", "Ga", "N", "N", "N", "N", "Ga", "N", "Sc", "N", "Ga", "Ga", "Sc", "Ga", "Sc", "Ga", "Rh", "Rh", "Rh", "Sc", "Sc", "Sc", "Rh", "Rh", "Rh", "Sc", "Sc", "Sc", "Rh", "Rh", "Rh", "Sc", "Sc", "Sc", "Rh", "Rh", "Rh", "Sc", "Sc", "Sc", "Rh", "Rh", "Rh", "Sc", "Sc", "Sc"], "cartesian_positions_angstrom": [[-6.2, -0.145, -15.083], [-1.486, 0.784, -14.859], [-4.607, 4.428, -14.866], [-4.05, 1.817, -14.161], [-5.676, -2.92, -14.121], [-2.499, 6.182, -14.05], [-6.624, 2.436, -13.416], [-3.511, -0.998, -13.454], [-1.517, 3.532, -13.13], [-5.911, -0.11, -12.506], [-4.767, 4.64, -12.016], [-1.545, 0.71, -11.975], [-1.57, 2.526, -10.84], [-3.077, 0.026, -10.582], [-0.064, -0.026, -10.591], [-3.354, 5.427, -10.564], [-4.724, 2.875, -10.534], [-4.636, -2.777, -10.497], [-6.164, 0.04, -10.491], [-1.614, 4.477, -10.108], [-3.221, 1.844, -9.936], [-6.279, 1.883, -9.98], [-6.237, -3.635, -9.924], [-4.615, -0.937, -9.904], [-1.588, -0.995, -9.826], [-4.744, 4.532, -9.536], [-3.148, 1.822, -7.933], [-6.298, -3.621, -7.931], [-6.291, 1.835, -7.941], [-4.695, -0.913, -7.911], [-1.567, -0.926, -7.877], [-1.586, 4.526, -7.924], [-4.721, 4.54, -7.69], [-6.298, 0.002, -7.397], [-6.28, -5.443, -7.348], [-3.14, 0.003, -7.336], [-1.581, 2.731, -7.34], [-4.727, 2.682, -7.286], [-4.752, -2.698, -7.278], [-3.102, 5.443, -7.264], [-4.734, -2.716, -5.395], [-6.289, 0.002, -5.462], [-3.141, 0.002, -5.433], [-4.718, 2.707, -5.4], [0.003, 0.005, -5.44], [-1.576, 2.719, -5.434], [-3.133, 5.451, -5.384], [-6.3, -3.635, -4.759], [-1.556, 4.536, -4.768], [-4.722, -0.893, -4.768], [-6.299, 1.806, -4.768], [-1.568, -0.9, -4.762], [-3.14, 1.812, -4.758], [-4.721, 4.538, -4.765], [-6.291, -3.632, -2.798], [-1.573, 4.54, -2.798], [-4.718, -0.908, -2.798], [-6.291, 1.816, -2.798], [-1.573, -0.908, -2.798], [-3.145, 1.816, -2.798], [-4.718, 4.54, -2.798], [-4.718, -2.724, -2.226], [-6.291, 0.0, -2.226], [-3.145, 0.0, -2.226], [-4.718, 2.724, -2.226], [0.0, 0.0, -2.226], [-1.573, 2.724, -2.226], [-3.145, 5.448, -2.226], [-4.718, -2.724, -0.334], [-6.291, 0.0, -0.334], [-3.145, 0.0, -0.334], [-4.718, 2.724, -0.334], [0.0, 0.0, -0.334], [-1.573, 2.724, -0.334], [-3.145, 5.448, -0.334], [-6.291, -3.632, 0.334], [-1.573, 4.54, 0.334], [-4.718, -0.908, 0.334], [-6.291, 1.816, 0.334], [-1.573, -0.908, 0.334], [-3.145, 1.816, 0.334], [-4.718, 4.54, 0.334], [-6.291, -3.632, 2.3], [-1.573, 4.54, 2.3], [-4.718, -0.908, 2.3], [-6.291, 1.816, 2.3], [-1.573, -0.908, 2.3], [-3.145, 1.816, 2.3], [-4.718, 4.54, 2.3], [-4.718, -2.724, 2.872], [-6.291, 0.0, 2.872], [-3.145, 0.0, 2.872], [-4.718, 2.724, 2.872], [0.0, 0.0, 2.872], [-1.573, 2.724, 2.872], [-3.145, 5.448, 2.872], [-4.706, -2.712, 4.766], [-6.284, 0.009, 4.77], [-3.143, 0.005, 4.765], [-4.725, 2.721, 4.765], [-0.001, -0.015, 4.765], [-1.585, 2.732, 4.787], [-3.15, 5.459, 4.769], [-6.278, -3.642, 5.368], [-1.571, 4.571, 5.413], [-4.71, -0.892, 5.442], [-6.288, 1.82, 5.454], [-1.582, -0.899, 5.449], [-3.171, 1.806, 5.433], [-4.711, 4.53, 5.429], [-1.583, 2.743, 7.752], [-7.861, 2.706, 7.978], [-3.165, 1.817, 7.418], [-4.698, -0.882, 7.401], [-4.712, 4.52, 7.381], [-6.286, 1.82, 7.421], [-6.277, -3.643, 7.327], [-1.582, -0.895, 7.415], [-1.577, 4.575, 7.399], [-4.689, -2.709, 7.899], [-3.182, 5.462, 7.986], [-3.134, 0.013, 8.079], [-4.728, 2.726, 8.058], [-6.269, 0.013, 8.024], [-6.673, -3.38, 9.828], [-4.823, -2.755, 9.746], [-3.089, 0.025, 9.991], [-6.292, 0.02, 9.896], [-3.268, 5.442, 9.851], [-1.495, -0.943, 10.705], [-4.72, 2.71, 9.966], [-1.635, 4.483, 10.592], [-6.332, -5.311, 9.884], [-4.896, 4.544, 10.665], [-6.359, 1.811, 10.736], [-4.7, -1.015, 10.823], [-3.259, 1.74, 10.902], [-6.168, -4.236, 12.332], [-3.27, 5.048, 12.725], [-2.299, 2.484, 12.99], [-4.129, -2.588, 13.063], [-7.619, 1.291, 12.909], [-5.046, 2.91, 13.724], [-6.679, -1.296, 13.845], [-2.221, -0.415, 13.813], [-4.66, 0.384, 14.745], [-6.238, -4.112, 14.81], [-2.992, 4.927, 15.036], [-4.108, -2.378, 15.667], [-2.53, 2.256, 15.699], [-7.288, 1.365, 15.629], [-2.034, -0.5, 16.526], [-6.724, -1.391, 16.521], [-5.166, 3.114, 16.497], [-6.226, -4.128, 17.433], [-4.648, 0.414, 17.374], [-3.084, 4.97, 17.536], [-4.124, -2.305, 18.284], [-2.569, 2.212, 18.335], [-7.266, 1.348, 18.274], [-2.039, -0.464, 19.238], [-6.734, -1.401, 19.15], [-5.173, 3.123, 19.215], [-6.228, -4.123, 20.054], [-4.638, 0.437, 20.055], [-3.077, 4.936, 20.131], [-4.122, -2.3, 20.935], [-2.502, 2.256, 21.017], [-7.264, 1.297, 20.946]]}}, {"contact_face": "(111)", "contact_strains_percent": [5.8, 5.8], "area_angstrom2": 60.0, "formula": "Al28Ga33N62Rh21Sc25", "electron_barrier_eV": 1.54, "hole_barrier_eV": 2.65, "interface_energy_J_per_m2": 1.06, "rough_electron_barrier_at_the_opposite_face_eV": 1.66, "k_mesh": [4, 4, 1], "largest_force_eV_per_angstrom": 0.099, "relaxation_settled": true, "thickest_mixed_layer_angstrom": 2.3, "contact_atoms": 46, "contact_atoms_over_3.6_angstrom_from_the_semiconductors": 27, "structure_from_the_learned_potential": {"lattice_angstrom": [[-1.573, 8.172, 0.0], [-6.291, -5.448, 0.0], [3.551, 0.066, 36.721]], "species": ["Rh", "Rh", "Rh", "Sc", "Sc", "Sc", "Rh", "Rh", "Rh", "Sc", "Sc", "Sc", "N", "N", "N", "N", "N", "N", "N", "Ga", "Sc", "Ga", "Ga", "Ga", "Ga", "Ga", "N", "N", "N", "N", "N", "N", "N", "Al", "Al", "Al", "Al", "Al", "Al", "Al", "N", "N", "N", "N", "N", "N", "N", "Ga", "Ga", "Ga", "Ga", "Ga", "Ga", "Ga", "N", "N", "N", "N", "N", "N", "N", "Al", "Al", "Al", "Al", "Al", "Al", "Al", "N", "N", "N", "N", "N", "N", "N", "Ga", "Ga", "Ga", "Ga", "Ga", "Ga", "Ga", "N", "N", "N", "N", "N", "N", "N", "Al", "Al", "Al", "Al", "Al", "Al", "Al", "N", "N", "N", "N", "N", "N", "N", "Ga", "Ga", "Ga", "Ga", "Ga", "Ga", "Ga", "Al", "Al", "N", "N", "N", "N", "N", "N", "N", "Al", "Al", "Al", "Al", "Al", "Ga", "N", "N", "N", "N", "N", "Sc", "Ga", "Ga", "Ga", "N", "Ga", "Sc", "Sc", "Rh", "Ga", "Rh", "Rh", "Sc", "Sc", "Sc", "Rh", "Rh", "Rh", "Sc", "Sc", "Sc", "Rh", "Rh", "Rh", "Sc", "Sc", "Sc", "Rh", "Rh", "Rh", "Sc", "Sc", "Sc", "Rh", "Rh", "Rh", "Sc", "Sc", "Sc"], "cartesian_positions_angstrom": [[-2.251, 5.825, -14.809], [-5.429, -3.254, -14.868], [-3.891, 1.325, -14.87], [-1.422, 0.36, -14.11], [-5.964, -0.647, -13.962], [-4.254, 4.119, -13.941], [-6.427, 2.254, -13.565], [-3.526, -1.435, -13.241], [-1.87, 2.7, -13.015], [-1.751, 6.355, -11.945], [-5.681, -3.766, -12.216], [-4.115, 1.32, -12.148], [-6.434, 0.117, -10.802], [-3.17, 0.096, -10.636], [-4.756, -2.939, -10.586], [-4.637, 2.661, -10.553], [-1.494, 2.708, -10.597], [-0.041, -0.001, -10.628], [-3.124, 5.503, -10.569], [-4.666, 4.499, -9.98], [-4.812, -0.967, -10.041], [-1.679, -0.841, -9.858], [-6.271, 1.868, -9.885], [-1.578, 4.498, -9.894], [-3.038, 1.862, -9.769], [-6.344, -3.687, -9.7], [-4.707, 4.536, -7.96], [-1.589, -0.891, -7.914], [-6.297, 1.814, -7.932], [-1.559, 4.532, -7.929], [-3.124, 1.823, -7.853], [-4.73, -0.912, -7.902], [-6.295, -3.646, -7.818], [-3.149, 5.444, -7.356], [-4.723, 2.739, -7.333], [-3.171, -0.008, -7.302], [-6.283, -0.005, -7.32], [-1.578, 8.145, -7.29], [-4.687, -2.719, -7.317], [-1.57, 2.74, -7.261], [-4.712, -2.728, -5.431], [-6.294, 0.004, -5.436], [-3.148, 0.002, -5.423], [-4.722, 2.726, -5.446], [-0.002, -0.009, -5.42], [-1.571, 2.733, -5.4], [-3.148, 5.447, -5.459], [-6.284, -3.634, -4.752], [-1.576, 4.554, -4.75], [-4.722, -0.91, -4.758], [-6.287, 1.816, -4.752], [-1.579, -0.914, -4.753], [-3.151, 1.818, -4.752], [-4.714, 4.539, -4.758], [-6.291, -3.632, -2.798], [-1.573, 4.54, -2.798], [-4.718, -0.908, -2.798], [-6.291, 1.816, -2.798], [-1.573, -0.908, -2.798], [-3.145, 1.816, -2.798], [-4.718, 4.54, -2.798], [-4.718, -2.724, -2.226], [-6.291, 0.0, -2.226], [-3.145, 0.0, -2.226], [-4.718, 2.724, -2.226], [0.0, 0.0, -2.226], [-1.573, 2.724, -2.226], [-3.145, 5.448, -2.226], [-4.718, -2.724, -0.334], [-6.291, 0.0, -0.334], [-3.145, 0.0, -0.334], [-4.718, 2.724, -0.334], [0.0, 0.0, -0.334], [-1.573, 2.724, -0.334], [-3.145, 5.448, -0.334], [-6.291, -3.632, 0.334], [-1.573, 4.54, 0.334], [-4.718, -0.908, 0.334], [-6.291, 1.816, 0.334], [-1.573, -0.908, 0.334], [-3.145, 1.816, 0.334], [-4.718, 4.54, 0.334], [-6.291, -3.632, 2.3], [-1.573, 4.54, 2.3], [-4.718, -0.908, 2.3], [-6.291, 1.816, 2.3], [-1.573, -0.908, 2.3], [-3.145, 1.816, 2.3], [-4.718, 4.54, 2.3], [-4.718, -2.724, 2.872], [-6.291, 0.0, 2.872], [-3.145, 0.0, 2.872], [-4.718, 2.724, 2.872], [0.0, 0.0, 2.872], [-1.573, 2.724, 2.872], [-3.145, 5.448, 2.872], [-4.712, -2.72, 4.786], [-6.29, 0.001, 4.78], [-3.148, 0.01, 4.783], [-4.717, 2.716, 4.768], [0.006, 0.003, 4.772], [-1.582, 2.719, 4.766], [-3.147, 5.447, 4.768], [-6.302, -3.626, 5.406], [-1.576, 4.532, 5.416], [-4.715, -0.898, 5.423], [-6.286, 1.82, 5.432], [-1.571, -0.908, 5.413], [-3.15, 1.827, 5.451], [-4.707, 4.524, 5.408], [-4.738, 2.702, 8.046], [-4.708, -2.741, 7.851], [-4.704, 4.504, 7.396], [-1.581, 4.526, 7.369], [-6.294, -3.614, 7.377], [-3.154, 1.84, 7.434], [-1.56, -0.909, 7.374], [-6.289, 1.816, 7.41], [-4.71, -0.899, 7.444], [-6.333, -0.006, 7.943], [-0.0, 0.024, 7.932], [-3.102, 0.025, 7.958], [-3.128, 5.446, 7.949], [-1.564, 2.735, 8.007], [-6.521, 1.675, 10.563], [-6.41, -0.056, 9.815], [-3.214, 5.445, 9.832], [-3.064, 0.066, 9.838], [-6.302, -5.37, 9.806], [-1.525, 2.716, 9.898], [-4.705, -0.98, 10.391], [-1.507, -0.913, 10.541], [-3.102, 1.83, 10.66], [-6.251, -3.631, 10.696], [-4.844, 2.764, 10.042], [-5.009, 4.791, 10.178], [-1.665, 4.514, 10.901], [-5.228, 3.119, 12.341], [-4.679, -2.58, 12.474], [-2.802, -0.588, 12.736], [-3.022, 2.037, 13.155], [-1.582, 7.047, 12.932], [-0.419, 1.375, 13.741], [-5.296, 0.353, 13.779], [-3.33, 5.071, 13.874], [-0.876, 4.034, 14.671], [-5.604, 3.162, 14.819], [-2.283, -0.371, 15.037], [-2.982, 2.272, 15.693], [-4.493, -2.264, 15.514], [-1.359, 6.837, 15.659], [-0.278, 1.414, 16.506], [-3.475, 5.02, 16.49], [-5.038, 0.416, 16.474], [-5.579, 3.209, 17.405], [-0.807, 4.085, 17.355], [-2.413, -0.454, 17.511], [-2.942, 2.297, 18.254], [-4.503, -2.253, 18.268], [-1.349, 6.801, 18.302], [-0.271, 1.385, 19.185], [-3.456, 5.012, 19.188], [-5.069, 0.436, 19.202], [-5.568, 3.2, 20.031], [-0.807, 4.094, 20.089], [-2.416, -0.464, 20.124], [-2.92, 2.276, 20.817], [-4.497, -2.262, 21.011], [-1.396, 6.791, 20.979]]}, "structure_relaxed_in_r2scan": {"lattice_angstrom": [[-1.573, 8.172, 0.0], [-6.291, -5.448, 0.0], [3.574, 0.076, 36.801]], "species": ["Rh", "Rh", "Rh", "Sc", "Sc", "Sc", "Rh", "Rh", "Rh", "Sc", "Sc", "Sc", "N", "N", "N", "N", "N", "N", "N", "Ga", "Sc", "Ga", "Ga", "Ga", "Ga", "Ga", "N", "N", "N", "N", "N", "N", "N", "Al", "Al", "Al", "Al", "Al", "Al", "Al", "N", "N", "N", "N", "N", "N", "N", "Ga", "Ga", "Ga", "Ga", "Ga", "Ga", "Ga", "N", "N", "N", "N", "N", "N", "N", "Al", "Al", "Al", "Al", "Al", "Al", "Al", "N", "N", "N", "N", "N", "N", "N", "Ga", "Ga", "Ga", "Ga", "Ga", "Ga", "Ga", "N", "N", "N", "N", "N", "N", "N", "Al", "Al", "Al", "Al", "Al", "Al", "Al", "N", "N", "N", "N", "N", "N", "N", "Ga", "Ga", "Ga", "Ga", "Ga", "Ga", "Ga", "Al", "Al", "N", "N", "N", "N", "N", "N", "N", "Al", "Al", "Al", "Al", "Al", "Ga", "N", "N", "N", "N", "N", "Sc", "Ga", "Ga", "Ga", "N", "Ga", "Sc", "Sc", "Rh", "Ga", "Rh", "Rh", "Sc", "Sc", "Sc", "Rh", "Rh", "Rh", "Sc", "Sc", "Sc", "Rh", "Rh", "Rh", "Sc", "Sc", "Sc", "Rh", "Rh", "Rh", "Sc", "Sc", "Sc", "Rh", "Rh", "Rh", "Sc", "Sc", "Sc"], "cartesian_positions_angstrom": [[-2.244, 5.812, -14.874], [-5.446, -3.264, -14.951], [-3.882, 1.297, -14.952], [-1.384, 0.323, -14.226], [-5.955, -0.614, -14.06], [-4.265, 4.094, -14.049], [-6.436, 2.259, -13.611], [-3.495, -1.41, -13.4], [-1.882, 2.708, -13.165], [-1.722, 6.392, -11.923], [-5.697, -3.733, -12.251], [-4.044, 1.333, -12.175], [-6.444, 0.126, -10.735], [-3.165, 0.114, -10.595], [-4.762, -2.952, -10.579], [-4.623, 2.656, -10.543], [-1.493, 2.713, -10.552], [-0.028, -0.0, -10.596], [-3.115, 5.515, -10.558], [-4.661, 4.5, -10.004], [-4.811, -0.968, -10.069], [-1.676, -0.837, -9.854], [-6.256, 1.878, -9.872], [-1.582, 4.501, -9.881], [-3.035, 1.87, -9.756], [-6.342, -3.687, -9.705], [-4.708, 4.537, -7.955], [-1.588, -0.891, -7.899], [-6.294, 1.819, -7.907], [-1.564, 4.536, -7.904], [-3.128, 1.824, -7.834], [-4.73, -0.914, -7.912], [-6.294, -3.648, -7.811], [-3.153, 5.445, -7.356], [-4.721, 2.744, -7.33], [-3.172, -0.008, -7.31], [-6.282, -0.004, -7.326], [-1.579, 8.147, -7.29], [-4.688, -2.72, -7.329], [-1.568, 2.739, -7.264], [-4.71, -2.728, -5.429], [-6.292, 0.003, -5.429], [-3.149, -0.001, -5.418], [-4.721, 2.727, -5.432], [-0.002, -0.01, -5.409], [-1.569, 2.732, -5.392], [-3.146, 5.448, -5.448], [-6.282, -3.634, -4.757], [-1.575, 4.553, -4.757], [-4.722, -0.912, -4.762], [-6.286, 1.814, -4.757], [-1.58, -0.914, -4.759], [-3.15, 1.816, -4.758], [-4.713, 4.541, -4.762], [-6.291, -3.632, -2.798], [-1.573, 4.54, -2.798], [-4.718, -0.908, -2.798], [-6.291, 1.816, -2.798], [-1.573, -0.908, -2.798], [-3.145, 1.816, -2.798], [-4.718, 4.54, -2.798], [-4.718, -2.724, -2.226], [-6.291, 0.0, -2.226], [-3.145, 0.0, -2.226], [-4.718, 2.724, -2.226], [0.0, 0.0, -2.226], [-1.573, 2.724, -2.226], [-3.145, 5.448, -2.226], [-4.718, -2.724, -0.334], [-6.291, 0.0, -0.334], [-3.145, 0.0, -0.334], [-4.718, 2.724, -0.334], [0.0, 0.0, -0.334], [-1.573, 2.724, -0.334], [-3.145, 5.448, -0.334], [-6.291, -3.632, 0.334], [-1.573, 4.54, 0.334], [-4.718, -0.908, 0.334], [-6.291, 1.816, 0.334], [-1.573, -0.908, 0.334], [-3.145, 1.816, 0.334], [-4.718, 4.54, 0.334], [-6.291, -3.632, 2.3], [-1.573, 4.54, 2.3], [-4.718, -0.908, 2.3], [-6.291, 1.816, 2.3], [-1.573, -0.908, 2.3], [-3.145, 1.816, 2.3], [-4.718, 4.54, 2.3], [-4.718, -2.724, 2.872], [-6.291, 0.0, 2.872], [-3.145, 0.0, 2.872], [-4.718, 2.724, 2.872], [0.0, 0.0, 2.872], [-1.573, 2.724, 2.872], [-3.145, 5.448, 2.872], [-4.716, -2.718, 4.775], [-6.294, 0.002, 4.774], [-3.15, 0.009, 4.777], [-4.723, 2.714, 4.76], [0.002, 0.001, 4.766], [-1.585, 2.72, 4.763], [-3.148, 5.449, 4.758], [-6.301, -3.627, 5.412], [-1.58, 4.534, 5.422], [-4.72, -0.899, 5.431], [-6.291, 1.821, 5.441], [-1.574, -0.908, 5.419], [-3.157, 1.827, 5.454], [-4.711, 4.523, 5.41], [-4.75, 2.711, 8.056], [-4.7, -2.743, 7.875], [-4.707, 4.506, 7.369], [-1.592, 4.53, 7.368], [-6.296, -3.612, 7.372], [-3.166, 1.838, 7.428], [-1.572, -0.906, 7.37], [-6.302, 1.822, 7.409], [-4.723, -0.896, 7.436], [-6.346, 0.003, 7.959], [-0.016, 0.027, 7.953], [-3.116, 0.023, 7.969], [-3.145, 5.448, 7.955], [-1.573, 2.731, 8.004], [-6.554, 1.678, 10.614], [-6.438, -0.045, 9.823], [-3.248, 5.448, 9.828], [-3.089, 0.058, 9.839], [-6.329, -5.364, 9.817], [-1.546, 2.702, 9.879], [-4.741, -0.965, 10.422], [-1.526, -0.919, 10.575], [-3.133, 1.822, 10.665], [-6.328, -3.658, 10.782], [-4.866, 2.781, 10.039], [-5.063, 4.808, 10.21], [-1.711, 4.492, 10.865], [-5.182, 3.127, 12.339], [-4.699, -2.591, 12.492], [-2.841, -0.668, 12.754], [-2.984, 2.012, 13.139], [-1.576, 7.055, 12.929], [-0.419, 1.374, 13.768], [-5.26, 0.376, 13.808], [-3.236, 5.066, 13.885], [-0.834, 4.024, 14.693], [-5.56, 3.147, 14.833], [-2.261, -0.386, 15.038], [-2.958, 2.263, 15.702], [-4.428, -2.263, 15.485], [-1.329, 6.857, 15.678], [-0.243, 1.405, 16.528], [-3.431, 5.01, 16.503], [-4.998, 0.423, 16.497], [-5.541, 3.214, 17.406], [-0.758, 4.078, 17.344], [-2.387, -0.455, 17.522], [-2.908, 2.301, 18.265], [-4.462, -2.255, 18.252], [-1.308, 6.793, 18.287], [-0.254, 1.381, 19.184], [-3.42, 4.999, 19.18], [-5.029, 0.434, 19.203], [-5.538, 3.19, 20.006], [-0.775, 4.088, 20.063], [-2.386, -0.476, 20.117], [-2.891, 2.27, 20.838], [-4.473, -2.271, 20.999], [-1.375, 6.778, 20.949]]}}], "notes_on_the_results": {"notes": ["in all of its cells the two crystals have mixed, so the interface isn't abrupt: the barrier there is that of the mixed layer found, and not of the contact's own crystal and face, and the interface energy includes the heat of that reaction, as far as this thin cell and short search let it go", "the search could add or remove atoms at the chemical potentials given, as if from a reservoir, and the interface energy includes what that gained; had the two crystals been their only source, with pure elements left over or the alloy's proportions shifted, the same cells would give 1.72 J/m², or less if those elements reacted in turn"]}, "run_times": ["structure search with the learned potential PET-MAD, 2 runs (169 atoms): 799 to 1,021 s each on 16 vCPUs (AMD EPYC).", "r²SCAN relaxation in our DFT code, 2 runs (169 atoms): 243 to 295 s each on 16 vCPUs (AMD EPYC, Intel Xeon).", "r²SCAN single point in our DFT code (169 atoms): 1,201 s on 16 vCPUs (AMD EPYC).", "r²SCAN single point in our DFT code (169 atoms): 260 s on 16 vCPUs (AMD EPYC)."]}